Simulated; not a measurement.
{"formula": "CaN2I2", "space_group": "C2/m", "property": "band gap", "method": {"name": "HSE06, without phonons or spin–orbit coupling, but for the values that name the coupling", "program": "dft"}, "notes": ["HSE06's band edges were sought on its k-mesh, at points where the ground state's bands lie at or near their edges, and where its own levels pointed to a narrower gap. So a place that symmetry doesn't fix is usually taken from those bands, and is only rough.", "The change that spin–orbit coupling makes to the gap is from HSE06 made self-consistent with it.", "Coordinates of k are in the reciprocal axes of the conventional cell."], "caution": "The crystal's structure or ground state is in some doubt; see the notes after the results.", "structure": {"cell": {"a": 7.692, "b": 4.463, "c": 9.854, "beta": 91.09}, "sites": [["Ca", "2a", 0, 0, 0], ["N", "4i", 0.0701, 0, 0.5107], ["I", "4i", 0.3383, 0, 0.1808]], "relaxed_in": "r²SCAN+rVV10", "starting_structure": "a calculated one from the Alexandria database"}, "values": {"band_gap_eV": 4.89, "gap_type": "indirect", "valence_top_at": "Γ", "conduction_bottom_at": "zone-boundary point k = (0.5, 0.5, 0)", "least_direct_gap_eV": 5.57, "least_direct_gap_at": "near k = (0.36, 0.36, 0.22)", "band_gap_with_spin_orbit_eV": 4.53, "least_direct_gap_with_spin_orbit_eV": 5.27}, "ground_state": {"method": "r²SCAN+rVV10", "program": "dft", "energy_above_hull_meV_per_atom": 13, "band_gap_eV": 4.21, "band_gap_with_spin_orbit_eV": 3.88, "magnetic_order": "none"}, "notes_on_the_results": {"notes": ["The remaining notes are on the crystal's structure and ground state.", "The crystal's relaxation moved far from the starting structure."], "on_the_method": {"known_error": "In our tests on ten ionic halides to which it gave 4 to 6 eV, HSE06 was 1.1 to 2.6 eV narrower than the measured band gap."}}, "run_times": {"this_property": ["HSE06 single point with band energies, 2 runs (5 atoms, 30 k-points): 10 s (bands at 2 k-points) and 12 s (bands at 7 k-points) on 16 vCPUs (Intel Xeon).", "HSE06+SOC single point with band energies (5 atoms, 30 k-points, bands at 2 k-points): 81 s on 16 vCPUs (Intel Xeon).", "Together these used 27 vCPU-minutes."]}}